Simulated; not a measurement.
{"property": "formation energy and charge levels of a defect in a 2D semiconductor or insulator", "host": "monolayer WS₂ (2H) under 4% biaxial tension", "formula": "WS2", "defect": "B on a site of S", "symbol": "B_S", "series": ["Atoms on a site of S, in monolayer WS₂ under 4% biaxial tension, with what is put in changing", "B_S in monolayer WS₂, with the biaxial strain changing"], "method": "Plane-wave PAW DFT in our DFT code, on a free-standing monolayer that repeats only in its plane, with no symmetry and no vibrations. r²SCAN+rVV10 made 66 rough relaxations in a cell of 48 sites at one k-point, from different sites, remade bonds, random moves and net spins, and from the lowest neutral shapes among 120 relaxations in a learned potential. The search had no starts from the learned potential PET-MAD. In 3,051 other cases its starts gave a neutral form over 0.1 eV (4% of a typical gap) below the other first starts' in 1.0%, and such a form of another defect in 2.4%. That test covered only neutral states. r²SCAN+rVV10 relaxed the lowest few at each charge in the main cell of 108 sites at Γ, and HSE06, which has no dispersion here, relaxed the lowest few of those, and each charge's shape at the next. r²SCAN+rVV10 also tried HSE06's lowest. rev-vdW-DF2 relaxed only r²SCAN+rVV10's lowest, or failing that HSE06's. Each of these three functionals has its own lattice, which is strained and held. Forces were brought under 0.025 eV/Å. The charges from −2 to +2 were tried. The screened hybrid is a single point on HSE06's structure. It is r²SCAN with a share of exact exchange that follows the sheet's calculated screening, from 6% at short range to 100% at long range. Spin–orbit coupling is only in the values that name it, which are single points with any moment along the normal. Each listed charge's lowest state in the main cell was tested by our DFT code's search for lower electronic states. A charged cell is corrected to a lone defect by our own form of the dielectric-slab correction (after Komsa and others, Phys. Rev. X 4, 031044), with r²SCAN+rVV10's static polarisabilities and the far atoms' potentials.", "lab_check_and_known_error": "This kind missed its lab check for levels, sites and ionisation energies, and passed it for the type of doping. The levels were measured by tunnelling in Mo and W dichalcogenides on substrates, while these sheets are free, and are themselves uncertain by 0.1 to 0.35 eV. With spin–orbit shifts added, HSE06's one-electron levels missed 21 measured depths by 0.30 eV on average (14% of the gap, against a mark of 10%), mostly by being shallower, and ordered 87% of clearly different pairs rightly. Its charge transition levels missed 12 by 0.29 eV (15%), the screened hybrid's by 0.27 (14%), and both ordered only 55% rightly. HSE06 had the measured type of doping in 24 of 26 cases, and the site, shape or spin in 10 of 14, some of them measured on thicker crystals, and two hosts' ionisation energies missed by 3% on average. Before doubtful measurements were set aside those were 25 of 29, 10 of 15 and, for three hosts, 6%. No formation energy was checked against a measurement. In r²SCAN+rVV10, and mostly in Mo and W dichalcogenides, a cell about twice as large moved formation energies and levels by 0.02 eV on average (under 1% of the mean energy or gap), though a shallow carrier's can move by 0.2. In that functional VASP repeated 49 formation energies to 0.02 eV on average (0.7% of their mean size), and 99 levels to under 0.01 eV (0.3% of the gap). In 59 cases from across this kind, a search with three times the starts found an HSE06 state that was over 0.1 eV lower (4% of a typical gap) at 10 of 195 charges, by up to 0.85 eV, though at none in a Mo or W dichalcogenide.", "definitions": "A defect counts as named while its guests stay near their sites and no other atom leaves its own by most of a bond. Other defects of the same atoms, such as swaps, weren't searched in full. Charge transition levels are thermodynamic, between the lowest shapes and spins found at each charge, and include the weakly screened energy of charging a sheet in vacuum. Of the band gaps, only the screened hybrid's and G₀W₀'s have that energy too, so a level just beyond another method's edge (a negative depth) can be inside a free sheet's gap. The screened hybrid's depths can be a few tenths of an eV too large, as its gap is mostly wider than G₀W₀'s and lacks spin–orbit coupling. A substrate or a dielectric would narrow the gap, and make donors and acceptors shallower. A carrier spreads over the cell if its mean weight on the outer half of the atoms is over 60% of that on all. A charge that is only such a carrier isn't counted, and a method that doesn't hold a charge has no value for its levels. A defect that is positive at mid-gap acts as a donor, and one that is negative as an acceptor, while a neutral one may still be a deep trap. There two charges are given where a level lies within 0.1 eV, and a neutral defect's spread carrier counts as given up. The screening length is 2π times the in-plane polarisability. One-electron levels are Kohn–Sham eigenvalues above that method's valence band, aligned by the far atoms with no charge correction. They're among the ten bands on either side of the last filled one, less those that spread over the cell. Without spin or spin–orbit coupling each holds two electrons. HSE06's solid reservoirs have r²SCAN+rVV10's cells, which are scaled to its own minimum unless they hold layers, chains or molecules. In a limit that is rich in one of the host's elements, the monolayer sets the other's, and no further compound is considered. A method in which the monolayer is unstable against its elements has no such limits. Heights count from the bent sheet, and nearest atoms are in Å from the defect's middle, with z along the normal. Moments are Hirshfeld's. A small v is a vacancy.", "notes": ["At the charge +2, r²SCAN+rVV10 didn't hold a further hole at the defect.", "At the charge -2, r²SCAN+rVV10 didn't hold a further electron at the defect."], "host_values": {"lattice_constants_Å": {"HSE06": [3.285], "r²SCAN+rVV10": [3.297], "rev-vdW-DF2": [3.3]}, "bonds_in_HSE06_Å": {"W–S": [2.43]}, "band_gap_eV": {"HSE06": 1.38, "screened hybrid": 1.91, "r²SCAN+rVV10": 1.02, "rev-vdW-DF2": 1.01, "r²SCAN+rVV10 with spin–orbit coupling": 0.99}, "valence_band_from_the_vacuum_eV": {"HSE06": -5.89, "screened hybrid": -6.17, "r²SCAN+rVV10": -5.69, "rev-vdW-DF2": -5.74, "r²SCAN+rVV10 with spin–orbit coupling": -5.67}, "static_screening_length_in_r²SCAN+rVV10_Å": 41.2, "formation_energy_eV_per_formula_unit": {"HSE06": -2.58, "r²SCAN+rVV10": -2.39, "rev-vdW-DF2": -2.34}}, "formation_energy_when_neutral_eV": {"caution": "Some of these results are doubtful; see the notes after them.", "from α-B and α-S": {"HSE06": 3.98, "r²SCAN+rVV10": 3.88, "rev-vdW-DF2": 3.83}, "on the two limits": "They are lower bounds, since a guest's own compounds with the host's elements may form first, which can raise them by several eV.", "W-rich, with B from α-B": {"HSE06": 2.68, "r²SCAN+rVV10": 2.68, "rev-vdW-DF2": 2.65}, "S-rich, with B from α-B": {"HSE06": 3.98, "r²SCAN+rVV10": 3.88, "rev-vdW-DF2": 3.83}, "notes_on_the_results": {"caution": ["In r²SCAN+rVV10 and rev-vdW-DF2 a carrier spreads over the cell, unlike in HSE06."]}}, "charge_with_the_Fermi_level_at_mid_gap": {"HSE06": "-1", "screened hybrid": "-1", "r²SCAN+rVV10": "-1", "rev-vdW-DF2": "-1"}, "charges_stable_within_the_gap": {"HSE06": [0, -1], "screened hybrid": [0, -1]}, "charge_transition_levels": [{"transition": "(+1/0)", "caution": "Some of these results are doubtful; see the notes after them.", "from_the_vacuum_eV": {"HSE06": -6.3, "screened hybrid": -6.28}, "above_the_valence_band_eV": {"HSE06": -0.41, "screened hybrid": -0.12}, "below_the_conduction_band_eV": {"HSE06": 1.79, "screened hybrid": 2.02}, "notes_on_the_results": {"caution": ["At the charge +1 the carrier is lower when spread over the cell in HSE06, where a higher state that holds it is counted."]}}, {"transition": "(0/-1)", "caution": "Some of these results are doubtful; see the notes after them.", "from_the_vacuum_eV": {"HSE06": -5.37, "screened hybrid": -5.35, "r²SCAN+rVV10": -5.29, "rev-vdW-DF2": -5.34, "r²SCAN+rVV10 with spin–orbit coupling": -5.27}, "above_the_valence_band_eV": {"HSE06": 0.51, "screened hybrid": 0.82, "r²SCAN+rVV10": 0.4, "rev-vdW-DF2": 0.39, "r²SCAN+rVV10 with spin–orbit coupling": 0.41}, "below_the_conduction_band_eV": {"HSE06": 0.86, "screened hybrid": 1.09, "r²SCAN+rVV10": 0.61, "rev-vdW-DF2": 0.61, "r²SCAN+rVV10 with spin–orbit coupling": 0.58}, "notes_on_the_results": {"caution": ["In r²SCAN+rVV10, rev-vdW-DF2 and r²SCAN+rVV10 with spin–orbit coupling a carrier spreads over the cell, unlike in HSE06."]}}], "agreement_of_the_methods": "HSE06, r²SCAN+rVV10 and rev-vdW-DF2 agree on the sign of the formation energy from the elements, and span 0.15 eV, or 4% of the largest. HSE06, screened hybrid, r²SCAN+rVV10 and rev-vdW-DF2 agree on its charge at mid-gap. From the vacuum, the 2 functionals' (+1/0) levels span 0.02 eV, or 1% of HSE06's gap. From the vacuum, the 4 functionals' (0/-1) levels span 0.08 eV, or 6% of HSE06's gap.", "states": [{"charge": 1, "method": "HSE06", "net_spin_μB": 0, "structure": "One B lies 0.84 Å inwards and 0.21 Å sideways from a site of S, with 3 W at 2.09 (×2) and 2.29 Å and 1 S at 2.13 Å.", "one_electron_levels_in_the_gap_eV": {"HSE06": ["0.22: empty, 63% on W, 28% on S, 9% on B"]}, "charge_correction_eV": 0.72, "nearest_atoms": ["B 0.00 0.00 0.66", "W 0.27 -1.94 -0.06", "W -1.55 1.21 -0.06", "S 0.19 0.11 -1.45", "W 1.89 1.10 -0.01", "S -1.43 -2.75 1.50", "S -3.09 0.14 1.50", "S 3.45 0.09 1.50", "S 1.80 2.95 1.50", "S -1.48 3.00 1.51", "S 1.85 -2.78 1.51", "W -3.11 -1.79 0.00"]}, {"charge": 0, "method": "HSE06", "net_spin_μB": 1, "structure": "One B lies 0.76 Å inwards and 0.11 Å sideways from a site of S, with 3 W at 2.12 (×2) and 2.23 Å and 1 S at 2.21 Å.", "largest_moments_μB": ["W 0.38", "W 0.15", "B 0.08", "W 0.06"], "Bader_charges_e": ["B -0.39"], "one_electron_levels_in_the_gap_eV": {"HSE06": ["0.43: down, empty, 62% on W, 26% on S, 12% on B"], "r²SCAN+rVV10 with spin–orbit coupling": ["0.00: filled", "0.03: filled"]}, "nearest_atoms": ["B 0.00 0.00 0.73", "W 0.13 -1.95 -0.07", "W -1.63 1.10 -0.07", "S 0.10 0.06 -1.49", "W 1.80 1.05 -0.05", "S -1.53 -2.78 1.49", "S -3.18 0.08 1.49", "S 3.36 0.05 1.49", "S 1.72 2.90 1.49", "S -1.56 2.92 1.50", "S 1.74 -2.80 1.50", "W -3.20 -1.84 -0.02"]}, {"charge": -1, "method": "HSE06", "net_spin_μB": 0, "structure": "One B lies 0.70 Å inwards from a site of S, with 3 W at 2.15 Å.", "Bader_charges_e": ["B -0.38"], "one_electron_levels_in_the_gap_eV": {"HSE06": [], "r²SCAN+rVV10 with spin–orbit coupling": ["0.04 (×2): filled"]}, "charge_correction_eV": 0.71, "nearest_atoms": ["B 0.00 0.00 0.78", "W 1.71 0.99 -0.08", "W 0.00 -1.98 -0.08", "W -1.71 0.99 -0.08", "S 0.00 0.00 -1.52", "S -3.27 0.01 1.48", "S -1.64 2.83 1.48", "S 1.63 -2.83 1.48", "S 3.26 0.00 1.48", "S 1.63 2.83 1.48", "S -1.63 -2.83 1.48"]}], "lowest_neutral_shapes_of_the_search": [{"method": "r²SCAN+rVV10, roughly, in the small cell", "above_the_lowest_eV": 0.0, "net_spin_μB": 1, "structure": "One B lies 0.76 Å inwards and 0.07 Å sideways from a site of S, with 3 W at 2.13 (×2) and 2.20 Å and 1 S at 2.22 Å."}, {"method": "r²SCAN+rVV10, roughly, in the small cell", "above_the_lowest_eV": 1.89, "net_spin_μB": 1, "structure": "One B lies 1.90 Å inwards and 0.37 Å sideways from a site of S, with 1 S at 1.78 Å and 3 W at 2.01 and 2.25 (×2) Å. Of the host's atoms, these have drawn apart: S–W from 2.44 to 3.57 Å."}], "run_times": ["r²SCAN+rVV10 single point in our DFT code (48 atoms): 14 s on 4 vCPUs (AMD EPYC).", "r²SCAN+rVV10 rough relaxations of the search, up to eight in turn, in our DFT code, 15 runs (48 atoms): 86 to 1,714 s each on 4 vCPUs (AMD EPYC 9755).", "relaxations with a learned potential, and not DFT (48 atoms): 5 s on one shared H100.", "r²SCAN+rVV10 single point in our DFT code, 4 runs (108 atoms): 31 to 153 s each on 16 vCPUs (AMD EPYC, AMD EPYC 9755, Intel Xeon).", "r²SCAN+rVV10 relaxation in our DFT code, 8 runs (108 atoms): 71 to 310 s each on 16 vCPUs (AMD EPYC 9755).", "HSE06 single point in our DFT code (108 atoms): 100 s on 16 vCPUs (AMD EPYC).", "HSE06 relaxation in our DFT code, 4 runs (108 atoms): 13 to 24 s each on one H100.", "HSE06 search for a lower electronic state in our DFT code, 3 runs (108 atoms): 37 to 96 s each on one H100.", "screened hybrid single point in our DFT code (108 atoms): 735 s on 16 vCPUs (AMD EPYC).", "screened hybrid single point with a search for a lower electronic state in our DFT code, 3 runs (108 atoms): 32 to 92 s each on one H100.", "rev-vdW-DF2 single point in our DFT code (108 atoms): 43 s on 16 vCPUs (Intel Xeon).", "rev-vdW-DF2 relaxation with a search for a lower electronic state in our DFT code, 3 runs (108 atoms): 97 to 407 s each on 16 vCPUs (AMD EPYC 9755).", "r²SCAN+rVV10 search for a lower electronic state in our DFT code, 2 runs (108 atoms): 311 to 654 s each on 16 vCPUs (AMD EPYC 9755).", "r²SCAN+rVV10 spin–orbit single point in our DFT code (108 atoms): 14 s on one H100.", "r²SCAN+rVV10 spin–orbit single point with a search for a lower electronic state in our DFT code, 2 runs (108 atoms): 17 to 30 s each on one H100."]}